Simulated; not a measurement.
{"material": "amorphous Be₁O₀.₆₁N₀.₂₆ on InGaSb₂", "family": "amorphous insulators on silicon, germanium and other cubic channels", "design": {"channel": "InGaSb2", "host": "Be", "guest": null, "share": 0.3, "nitrogen": 0.3}, "what": "one periodic stack of amorphous Be₁O₀.₆₁N₀.₂₆ and InGaSb₂(001), with two interfaces", "formula": "Be129Ga24In24N36O87Sb40", "method": "A stack is periodic, with two abrupt interfaces on InGaSb₂(001), and has no native oxide, interlayer, hydrogen or fixed charge. Both of the channel's faces end in Ga and In. The insulator has just enough extra anions to take the electrons of the faces' cut bonds. The channel is an unstrained, ordered cell of eight atoms, and not a random alloy. The insulator was melted and quenched between the faces by the learned potential PET-MAD, with every mass set to 25 u, under restraints that keep the channel whole, its back bonds free of anions, the anions apart and the film unpolarised. Then r²SCAN relaxed it for up to about eight steps at one k-point, with the channel's inner planes held, and lined up the two sides by the potentials at their atoms. The insulator's edges are medians over 6 cells of the glass alone, which PET-MAD quenched and r²SCAN relaxed. They are from PBE0 with 1/ε∞ of exact exchange, in one snapshot of PET-MAD's zero-point and 300 K vibrations. The channel's edges are HSE06's at r²SCAN's lattice, with the valence edge raised as spin–orbit coupling raises r²SCAN's. The code is our DFT code, but for the channel's lattice and spin–orbit shift and the glass's ε∞, which are VASP's.", "check_against_measurements": {"summary": "This method failed its check, against internal photoemission from one group on 12 channels and photoemission from seven groups on silicon. Between channels, a change in the insulator's conduction edge over the channel's valence edge was 0.68 eV off (root mean square), where 0.5 was allowed and predicting no change gives 0.70. A change of insulator was 0.69 eV off for electrons, against 0.64, and 0.87 for holes, against 0.92. Without silica, both were about twice as far off as predicting no change. Against internal photoemission, the conduction edges of insulators other than silica lay 0.5 eV too low on silicon, on average, and 0.5 eV too high on germanium. Barriers for holes were 0.7 eV too high on average, and Al₂O₃'s and HfO₂'s on silicon 0.9 to 2.3 eV too high. Nine of the alloy channels weren't compared, SiGe among them. The channel's gap, which the barrier for electrons subtracts, is unchecked, as are the density, the permittivity and the bonds.", "properties": {}}, "caveats": ["The potential feels no long-range field, and it sets where the ions near the interface end up, and so the interface's dipole. Melting eight pairs again in r²SCAN moved their mean barriers by up to 0.7 eV, and the standard errors leave that out.", "A stack has a gap if r²SCAN gives it over 0.3 eV at its one k-point. The others are averaged in, and the mean is unsound if they are the majority.", "By our own rule, a cell is partly crystallised if its cations' strongest Bragg peak is over half a perfect crystal's. Glassy ones have 0.15 to 0.4 of it, and some lie between.", "The hybrid's gaps of these glasses can miss those of real films by about 2 eV either way. Silica's is 9.9 eV against a measured 8.9 (Afanas'ev and Stesmans, 2000)."], "caution": "Some of these results are doubtful; see the notes after them.", "this_stack": {"electron_barrier_ev": 3.915, "hole_barrier_ev": 2.55, "r2scan_gap_at_one_k_point_ev": 0.78}, "mean_of_all_stacks": {"electron_barrier_ev": 3.756, "hole_barrier_ev": 2.709, "percent_with_a_gap": 90.0}, "partly_crystallised": false, "strongest_bragg_peak_of_the_cations": 0.132, "mean_atom_of_the_channel_faces": {"bonds_to_insulator_anions": 1.812, "bonds_to_insulator_cations": 0.188, "bonds_along_the_face": 0.0, "share_with_under_four_bonds": 0.188}, "largest_force_left_ev_angstrom": 0.125, "quench_ps": 14.7, "structure_from_learned_potential": {"lattice_angstrom": [[12.697, 0.0, 0.0], [0.0, 12.697, 0.0], [0.0, 0.0, 32.094]], "sites_fractional": [["Ga", 0.0225, 0.0009, 0.4884], ["In", 0.1847, 0.2002, 0.4848], ["Ga", 0.9768, 0.473, 0.4963], ["In", 0.2867, 0.7823, 0.5009], ["Ga", 0.4671, 0.971, 0.5024], ["In", 0.7889, 0.2685, 0.491], ["Ga", 0.5177, 0.5081, 0.5004], ["In", 0.7998, 0.8185, 0.4904], ["Sb", 0.1106, 0.3772, 0.4429], ["Sb", 0.3797, 0.1232, 0.452], ["Sb", 0.1351, 0.8677, 0.4432], ["Sb", 0.3926, 0.628, 0.4508], ["Sb", 0.6176, 0.3721, 0.4503], ["Sb", 0.8877, 0.1193, 0.4409], ["Sb", 0.6069, 0.8734, 0.4468], ["Sb", 0.8871, 0.6334, 0.45], ["Ga", 0.9981, 0.2501, 0.3937], ["In", 0.256, 0.004, 0.3954], ["Ga", 0.0033, 0.7491, 0.3968], ["In", 0.2556, 0.5042, 0.3974], ["Ga", 0.4966, 0.2485, 0.3983], ["In", 0.7431, 0.9967, 0.3958], ["Ga", 0.5025, 0.7467, 0.3959], ["In", 0.7516, 0.5058, 0.3989], ["Sb", 0.1164, 0.125, 0.3462], ["Sb", 0.3836, 0.375, 0.3462], ["Sb", 0.1164, 0.625, 0.3462], ["Sb", 0.3836, 0.875, 0.3462], ["Sb", 0.6164, 0.125, 0.3462], ["Sb", 0.8836, 0.375, 0.3462], ["Sb", 0.6164, 0.625, 0.3462], ["Sb", 0.8836, 0.875, 0.3462], ["Ga", 0.0, 0.0, 0.2967], ["In", 0.25, 0.25, 0.2967], ["Ga", 0.0, 0.5, 0.2967], ["In", 0.25, 0.75, 0.2967], ["Ga", 0.5, 0.0, 0.2967], ["In", 0.75, 0.25, 0.2967], ["Ga", 0.5, 0.5, 0.2967], ["In", 0.75, 0.75, 0.2967], ["Sb", 0.1164, 0.375, 0.2473], ["Sb", 0.3836, 0.125, 0.2473], ["Sb", 0.1164, 0.875, 0.2473], ["Sb", 0.3836, 0.625, 0.2473], ["Sb", 0.6164, 0.375, 0.2473], ["Sb", 0.8836, 0.125, 0.2473], ["Sb", 0.6164, 0.875, 0.2473], ["Sb", 0.8836, 0.625, 0.2473], ["Ga", 0.0, 0.25, 0.1978], ["In", 0.25, 0.0, 0.1978], ["Ga", 0.0, 0.75, 0.1978], ["In", 0.25, 0.5, 0.1978], ["Ga", 0.5, 0.25, 0.1978], ["In", 0.75, 0.0, 0.1978], ["Ga", 0.5, 0.75, 0.1978], ["In", 0.75, 0.5, 0.1978], ["Sb", 0.1164, 0.125, 0.1484], ["Sb", 0.3836, 0.375, 0.1484], ["Sb", 0.1164, 0.625, 0.1484], ["Sb", 0.3836, 0.875, 0.1484], ["Sb", 0.6164, 0.125, 0.1484], ["Sb", 0.8836, 0.375, 0.1484], ["Sb", 0.6164, 0.625, 0.1484], ["Sb", 0.8836, 0.875, 0.1484], ["Ga", 0.0009, 0.0028, 0.0989], ["In", 0.2406, 0.2591, 0.099], ["Ga", 0.9973, 0.5023, 0.1002], ["In", 0.2527, 0.7498, 0.0967], ["Ga", 0.5026, 0.998, 0.1024], ["In", 0.7478, 0.2538, 0.0984], ["Ga", 0.5007, 0.5006, 0.0962], ["In", 0.7423, 0.7563, 0.0992], ["Sb", 0.1116, 0.3878, 0.0449], ["Sb", 0.3921, 0.1348, 0.0589], ["Sb", 0.1231, 0.8892, 0.0487], ["Sb", 0.3944, 0.6378, 0.0426], ["Sb", 0.6187, 0.3768, 0.0473], ["Sb", 0.8956, 0.1441, 0.047], ["Sb", 0.6112, 0.883, 0.0496], ["Sb", 0.8736, 0.6225, 0.0531], ["Ga", 0.9413, 0.3231, 0.0019], ["In", 0.2893, 0.0032, 0.0058], ["Ga", 0.0223, 0.7282, 0.015], ["In", 0.2338, 0.5354, 0.9976], ["Ga", 0.5299, 0.213, 0.0045], ["In", 0.7404, 0.0288, 0.0079], ["Ga", 0.4738, 0.803, 0.992], ["In", 0.7504, 0.5013, 0.9955], ["Be", 0.1706, 0.7561, 0.5861], ["Be", 0.7073, 0.6244, 0.7334], ["Be", 0.2412, 0.5966, 0.8443], ["O", 0.5561, 0.909, 0.59], ["O", 0.1003, 0.6266, 0.9829], ["Be", 0.9017, 0.2336, 0.6148], ["O", 0.1538, 0.0215, 0.7335], ["O", 0.7531, 0.8914, 0.5516], ["Be", 0.3936, 0.3116, 0.7802], ["Be", 0.1787, 0.5845, 0.5382], ["N", 0.1547, 0.8324, 0.9229], ["O", 0.2383, 0.1879, 0.8373], ["Be", 0.3268, 0.592, 0.9073], ["N", 0.5979, 0.3408, 0.6015], ["N", 0.2686, 0.0053, 0.8157], ["Be", 0.8798, 0.948, 0.5576], ["O", 0.652, 0.095, 0.8114], ["O", 0.7239, 0.2671, 0.7704], ["O", 0.2842, 0.6968, 0.7185], ["Be", 0.0438, 0.9598, 0.6141], ["O", 0.0424, 0.7282, 0.8541], ["Be", 0.4012, 0.9527, 0.661], ["Be", 0.0184, 0.6435, 0.9469], ["Be", 0.1833, 0.0768, 0.8439], ["Be", 0.472, 0.2082, 0.829], ["Be", 0.0334, 0.5146, 0.5839], ["Be", 0.519, 0.9069, 0.7224], ["O", 0.1882, 0.7043, 0.5419], ["Be", 0.1398, 0.7679, 0.8779], ["Be", 0.3877, 0.9898, 0.9356], ["Be", 0.7367, 0.6934, 0.8128], ["O", 0.8779, 0.0745, 0.5622], ["Be", 0.7671, 0.0994, 0.5754], ["O", 0.3983, 0.3199, 0.833], ["Be", 0.3921, 0.1083, 0.5909], ["O", 0.9359, 0.7528, 0.7778], ["N", 0.629, 0.1281, 0.9781], ["N", 0.4814, 0.4494, 0.9072], ["Be", 0.3646, 0.4025, 0.9178], ["N", 0.5808, 0.997, 0.7503], ["O", 0.2852, 0.1733, 0.7125], ["Be", 0.8335, 0.319, 0.7664], ["Be", 0.6029, 0.4711, 0.5945], ["Be", 0.2144, 0.962, 0.768], ["Be", 0.7006, 0.2878, 0.5849], ["O", 0.4447, 0.1077, 0.8597], ["N", 0.8098, 0.9483, 0.7702], ["O", 0.0759, 0.049, 0.8641], ["Be", 0.5177, 0.8521, 0.9122], ["Be", 0.1285, 0.4259, 0.6572], ["O", 0.3993, 0.9142, 0.7077], ["Be", 0.1611, 0.4782, 0.9061], ["N", 0.5812, 0.4931, 0.6594], ["Be", 0.0487, 0.5695, 0.709], ["Be", 0.0324, 0.8497, 0.9346], ["O", 0.7906, 0.0022, 0.8649], ["Be", 0.6989, 0.2303, 0.7252], ["Be", 0.1266, 0.944, 0.6941], ["Be", 0.5085, 0.3822, 0.8438], ["Be", 0.9489, 0.4548, 0.9192], ["Be", 0.909, 0.4599, 0.6978], ["Be", 0.3556, 0.0225, 0.8552], ["Be", 0.5839, 0.7129, 0.692], ["Be", 0.3099, 0.2679, 0.8604], ["Be", 0.0479, 0.3042, 0.8876], ["O", 0.4017, 0.2555, 0.6257], ["Be", 0.9472, 0.7692, 0.5907], ["Be", 0.8309, 0.8162, 0.7669], ["O", 0.9795, 0.2376, 0.8634], ["O", 0.7672, 0.225, 0.8509], ["Be", 0.5463, 0.3545, 0.9298], ["Be", 0.3915, 0.6371, 0.7201], ["Be", 0.8191, 0.9048, 0.8375], ["N", 0.0925, 0.1035, 0.5215], ["N", 0.2546, 0.7009, 0.6306], ["O", 0.4773, 0.7272, 0.5969], ["Be", 0.1654, 0.3336, 0.7672], ["Be", 0.4395, 0.8519, 0.5843], ["Be", 0.9168, 0.9944, 0.7932], ["O", 0.7004, 0.1921, 0.5531], ["O", 0.9706, 0.1037, 0.7972], ["Be", 0.6666, 0.267, 0.8759], ["O", 0.2821, 0.0698, 0.5717], ["Be", 0.6898, 0.0067, 0.7764], ["O", 0.8966, 0.3557, 0.8043], ["Be", 0.8494, 0.6625, 0.6925], ["N", 0.1291, 0.5031, 0.617], ["N", 0.581, 0.6304, 0.887], ["N", 0.9336, 0.9069, 0.9135], ["N", 0.8784, 0.3212, 0.7172], ["Be", 0.8218, 0.9679, 0.9106], ["Be", 0.7473, 0.7779, 0.5753], ["Be", 0.5494, 0.598, 0.785], ["N", 0.0273, 0.9568, 0.665], ["Be", 0.9789, 0.7893, 0.8205], ["Be", 0.6052, 0.3703, 0.6503], ["Be", 0.3904, 0.5101, 0.572], ["Be", 0.3963, 0.164, 0.7323], ["Be", 0.0068, 0.1487, 0.7546], ["Be", 0.8702, 0.7981, 0.931], ["Be", 0.2104, 0.7215, 0.6798], ["O", 0.2391, 0.6103, 0.7959], ["Be", 0.3073, 0.47, 0.6648], ["N", 0.4259, 0.1605, 0.7822], ["O", 0.565, 0.783, 0.9476], ["O", 0.3568, 0.1013, 0.9557], ["O", 0.642, 0.5775, 0.9587], ["Be", 0.161, 0.0812, 0.5654], ["N", 0.2392, 0.8383, 0.7691], ["N", 0.3561, 0.8798, 0.9704], ["Be", 0.2832, 0.9469, 0.5689], ["O", 0.9771, 0.5753, 0.9126], ["Be", 0.258, 0.2967, 0.7108], ["Be", 0.6409, 0.9433, 0.5563], ["Be", 0.382, 0.4283, 0.7364], ["Be", 0.7778, 0.7001, 0.8742], ["Be", 0.9959, 0.1298, 0.5648], ["Be", 0.5869, 0.1379, 0.5458], ["Be", 0.2706, 0.797, 0.9467], ["Be", 0.8278, 0.5889, 0.5831], ["Be", 0.6481, 0.6896, 0.9317], ["O", 0.8589, 0.4073, 0.8835], ["O", 0.8891, 0.1544, 0.6508], ["Be", 0.5447, 0.6535, 0.5679], ["O", 0.9144, 0.5057, 0.594], ["Be", 0.5455, 0.7218, 0.8549], ["Be", 0.2336, 0.8941, 0.8922], ["Be", 0.3631, 0.7383, 0.8768], ["O", 0.1062, 0.4215, 0.792], ["O", 0.0718, 0.0682, 0.5962], ["Be", 0.6463, 0.5598, 0.8515], ["Be", 0.605, 0.4561, 0.7106], ["Be", 0.9931, 0.9555, 0.8727], ["O", 0.2729, 0.49, 0.9303], ["Be", 0.3643, 0.6061, 0.8046], ["Be", 0.5749, 0.4455, 0.7778], ["O", 0.1534, 0.5642, 0.8728], ["O", 0.4333, 0.6193, 0.7672], ["O", 0.0376, 0.4407, 0.6939], ["Be", 0.4806, 0.5547, 0.6709], ["O", 0.3156, 0.2907, 0.9076], ["Be", 0.8708, 0.3016, 0.8486], ["N", 0.4397, 0.0556, 0.6343], ["Be", 0.5341, 0.0822, 0.7804], ["Be", 0.2996, 0.8434, 0.7209], ["Be", 0.821, 0.4457, 0.6166], ["Be", 0.6568, 0.1999, 0.9381], ["Be", 0.5946, 0.7909, 0.5994], ["O", 0.5811, 0.2747, 0.84], ["Be", 0.6969, 0.5514, 0.6532], ["O", 0.9814, 0.2507, 0.5804], ["Be", 0.5351, 0.2956, 0.7168], ["Be", 0.7106, 0.9329, 0.6458], ["O", 0.6387, 0.1228, 0.8969], ["N", 0.7375, 0.1202, 0.7053], ["O", 0.7781, 0.7922, 0.8402], ["N", 0.6317, 0.5364, 0.7493], ["O", 0.0729, 0.3945, 0.9133], ["N", 0.2872, 0.357, 0.7549], ["Be", 0.6297, 0.0424, 0.707], ["O", 0.9117, 0.5818, 0.7203], ["O", 0.3812, 0.5142, 0.6984], ["Be", 0.4971, 0.2675, 0.5941], ["O", 0.9343, 0.0967, 0.72], ["N", 0.6711, 0.3197, 0.9224], ["Be", 0.5526, 0.0008, 0.6282], ["O", 0.4684, 0.8073, 0.8717], ["Be", 0.63, 0.0311, 0.94], ["O", 0.5691, 0.7928, 0.7271], ["Be", 0.5309, 0.0694, 0.8876], ["Be", 0.8598, 0.1894, 0.7005], ["Be", 0.9677, 0.6463, 0.7597], ["Be", 0.1456, 0.6262, 0.6311], ["Be", 0.3197, 0.3365, 0.6328], ["N", 0.0925, 0.2405, 0.7402], ["Be", 0.8221, 0.019, 0.7225], ["O", 0.9513, 0.9107, 0.8289], ["N", 0.8709, 0.4026, 0.9625], ["N", 0.4919, 0.3733, 0.7517], ["Be", 0.4364, 0.1652, 0.6575], ["Be", 0.7885, 0.3699, 0.9227], ["N", 0.2369, 0.3644, 0.6686], ["O", 0.2806, 0.5207, 0.5509], ["O", 0.5916, 0.7121, 0.8085], ["O", 0.8172, 0.9598, 0.6726], ["O", 0.0534, 0.7171, 0.6065], ["Be", 0.3884, 0.7276, 0.634], ["O", 0.9681, 0.5324, 0.8323], ["Be", 0.0299, 0.6013, 0.8654], ["O", 0.3477, 0.4593, 0.6164], ["O", 0.2514, 0.8052, 0.8561], ["N", 0.5522, 0.4947, 0.8249], ["O", 0.7387, 0.9737, 0.9453], ["O", 0.8102, 0.4625, 0.6663], ["O", 0.6421, 0.7213, 0.5619], ["N", 0.5132, 0.5303, 0.5583], ["O", 0.1932, 0.881, 0.592], ["O", 0.3259, 0.7023, 0.9253], ["Be", 0.7213, 0.0989, 0.8559], ["O", 0.704, 0.816, 0.6251], ["Be", 0.9922, 0.4323, 0.808], ["O", 0.7718, 0.7318, 0.9207], ["N", 0.652, 0.3283, 0.6962], ["Be", 0.0107, 0.7196, 0.6529], ["Be", 0.3136, 0.1243, 0.8033], ["O", 0.9262, 0.9108, 0.5129], ["O", 0.52, 0.9777, 0.9201], ["O", 0.3759, 0.8606, 0.6293], ["O", 0.6048, 0.9611, 0.6704], ["N", 0.3772, 0.8902, 0.5389], ["Be", 0.855, 0.5124, 0.8503], ["O", 0.9417, 0.891, 0.596], ["O", 0.9669, 0.7538, 0.9595], ["Be", 0.9183, 0.8875, 0.6576], ["O", 0.0944, 0.6554, 0.678], ["Be", 0.2378, 0.4912, 0.5944], ["Be", 0.7703, 0.7503, 0.6549], ["Be", 0.7725, 0.3651, 0.6917], ["O", 0.7427, 0.7258, 0.7629], ["N", 0.7648, 0.5955, 0.8446], ["O", 0.8146, 0.3217, 0.602], ["Be", 0.1747, 0.1422, 0.7262], ["Be", 0.6235, 0.768, 0.767], ["Be", 0.3731, 0.2141, 0.9393], ["O", 0.317, 0.9758, 0.8953], ["Be", 0.2517, 0.838, 0.6338], ["Be", 0.0122, 0.3253, 0.7182], ["Be", 0.1471, 0.5329, 0.7807], ["Be", 0.9078, 0.3371, 0.5632], ["O", 0.4837, 0.1936, 0.7006], ["Be", 0.2288, 0.7138, 0.7621], ["O", 0.4701, 0.2795, 0.9572], ["N", 0.8955, 0.7558, 0.6645], ["O", 0.068, 0.5284, 0.5368], ["O", 0.5934, 0.0268, 0.5266], ["Be", 0.5657, 0.5435, 0.923], ["Be", 0.778, 0.0831, 0.6563], ["O", 0.4688, 0.676, 0.6763], ["O", 0.0806, 0.605, 0.754], ["Be", 0.4826, 0.5451, 0.8665], ["N", 0.3642, 0.6089, 0.857], ["O", 0.7102, 0.0495, 0.6148], ["O", 0.8488, 0.7063, 0.5744], ["Be", 0.0056, 0.1338, 0.8412], ["O", 0.4833, 0.1739, 0.5639], ["N", 0.8786, 0.3829, 0.5192], ["O", 0.21, 0.8553, 0.6826], ["Be", 0.2657, 0.8716, 0.8147], ["O", 0.7243, 0.5299, 0.6016], ["Be", 0.9674, 0.0633, 0.6737], ["N", 0.7142, 0.6601, 0.6835], ["Be", 0.6823, 0.2219, 0.8111]]}, "structure_after_r2scan": {"lattice_angstrom": [[12.697, 0.0, 0.0], [0.0, 12.697, 0.0], [0.0, 0.0, 32.094]], "sites_fractional": [["Ga", 0.0185, 0.004, 0.4847], ["In", 0.1893, 0.1974, 0.4836], ["Ga", 0.9737, 0.468, 0.4952], ["In", 0.2887, 0.7775, 0.5001], ["Ga", 0.4709, 0.9666, 0.5024], ["In", 0.7866, 0.2623, 0.4918], ["Ga", 0.5189, 0.5017, 0.4998], ["In", 0.7926, 0.8115, 0.4872], ["Sb", 0.1094, 0.373, 0.4424], ["Sb", 0.383, 0.122, 0.4525], ["Sb", 0.1363, 0.8667, 0.4434], ["Sb", 0.3943, 0.625, 0.4502], ["Sb", 0.6186, 0.3666, 0.4495], ["Sb", 0.8859, 0.1213, 0.4389], ["Sb", 0.6049, 0.8705, 0.4453], ["Sb", 0.8887, 0.6318, 0.4495], ["Ga", 0.9981, 0.2495, 0.3925], ["In", 0.2565, 0.004, 0.3959], ["Ga", 0.0046, 0.7492, 0.3969], ["In", 0.2539, 0.5019, 0.3981], ["Ga", 0.4959, 0.247, 0.398], ["In", 0.7415, 0.9958, 0.3957], ["Ga", 0.5007, 0.7445, 0.3949], ["In", 0.7512, 0.5054, 0.3997], ["Sb", 0.1164, 0.125, 0.3462], ["Sb", 0.3836, 0.375, 0.3462], ["Sb", 0.1164, 0.625, 0.3462], ["Sb", 0.3836, 0.875, 0.3462], ["Sb", 0.6164, 0.125, 0.3462], ["Sb", 0.8836, 0.375, 0.3462], ["Sb", 0.6164, 0.625, 0.3462], ["Sb", 0.8836, 0.875, 0.3462], ["Ga", 0.0, 0.0, 0.2967], ["In", 0.25, 0.25, 0.2967], ["Ga", 0.0, 0.5, 0.2967], ["In", 0.25, 0.75, 0.2967], ["Ga", 0.5, 0.0, 0.2967], ["In", 0.75, 0.25, 0.2967], ["Ga", 0.5, 0.5, 0.2967], ["In", 0.75, 0.75, 0.2967], ["Sb", 0.1164, 0.375, 0.2473], ["Sb", 0.3836, 0.125, 0.2473], ["Sb", 0.1164, 0.875, 0.2473], ["Sb", 0.3836, 0.625, 0.2473], ["Sb", 0.6164, 0.375, 0.2473], ["Sb", 0.8836, 0.125, 0.2473], ["Sb", 0.6164, 0.875, 0.2473], ["Sb", 0.8836, 0.625, 0.2473], ["Ga", 0.0, 0.25, 0.1978], ["In", 0.25, 0.0, 0.1978], ["Ga", 0.0, 0.75, 0.1978], ["In", 0.25, 0.5, 0.1978], ["Ga", 0.5, 0.25, 0.1978], ["In", 0.75, 0.0, 0.1978], ["Ga", 0.5, 0.75, 0.1978], ["In", 0.75, 0.5, 0.1978], ["Sb", 0.1164, 0.125, 0.1484], ["Sb", 0.3836, 0.375, 0.1484], ["Sb", 0.1164, 0.625, 0.1484], ["Sb", 0.3836, 0.875, 0.1484], ["Sb", 0.6164, 0.125, 0.1484], ["Sb", 0.8836, 0.375, 0.1484], ["Sb", 0.6164, 0.625, 0.1484], ["Sb", 0.8836, 0.875, 0.1484], ["Ga", 0.0003, 0.0033, 0.0986], ["In", 0.2412, 0.2575, 0.0986], ["Ga", 0.9971, 0.5013, 0.0992], ["In", 0.2518, 0.75, 0.0961], ["Ga", 0.5031, 0.9972, 0.1022], ["In", 0.748, 0.2537, 0.0979], ["Ga", 0.4998, 0.5004, 0.0958], ["In", 0.7432, 0.7549, 0.0988], ["Sb", 0.1101, 0.3834, 0.0437], ["Sb", 0.3892, 0.1296, 0.0575], ["Sb", 0.1189, 0.8869, 0.0468], ["Sb", 0.3918, 0.6351, 0.0411], ["Sb", 0.6135, 0.3724, 0.0464], ["Sb", 0.8921, 0.1401, 0.0452], ["Sb", 0.607, 0.8776, 0.0486], ["Sb", 0.8705, 0.6183, 0.0513], ["Ga", 0.9397, 0.3189, 0.0001], ["In", 0.2868, 0.9961, 0.0043], ["Ga", 0.0192, 0.7246, 0.0132], ["In", 0.2306, 0.5302, 0.9963], ["Ga", 0.5223, 0.2092, 0.0026], ["In", 0.7325, 0.0265, 0.0078], ["Ga", 0.4696, 0.7958, 0.99], ["In", 0.747, 0.4943, 0.9942], ["Be", 0.1707, 0.7485, 0.5829], ["Be", 0.7034, 0.6207, 0.732], ["Be", 0.2388, 0.5848, 0.8428], ["O", 0.5562, 0.9024, 0.5883], ["O", 0.0984, 0.6229, 0.9815], ["Be", 0.9006, 0.2317, 0.6132], ["O", 0.1515, 0.0129, 0.7299], ["O", 0.755, 0.8822, 0.548], ["Be", 0.3913, 0.3051, 0.7781], ["Be", 0.1784, 0.5769, 0.5355], ["N", 0.1506, 0.8267, 0.9207], ["O", 0.2362, 0.1793, 0.8337], ["Be", 0.3229, 0.5867, 0.906], ["N", 0.5938, 0.3325, 0.6004], ["N", 0.2672, 0.995, 0.8125], ["Be", 0.8824, 0.9414, 0.5505], ["O", 0.6494, 0.0869, 0.8093], ["O", 0.7212, 0.2572, 0.7682], ["O", 0.2786, 0.6894, 0.7164], ["Be", 0.0336, 0.9548, 0.6099], ["O", 0.0412, 0.7205, 0.8517], ["Be", 0.3921, 0.9419, 0.6614], ["Be", 0.0155, 0.6374, 0.9457], ["Be", 0.182, 0.0683, 0.8411], ["Be", 0.4688, 0.2018, 0.827], ["Be", 0.0334, 0.5055, 0.5818], ["Be", 0.5093, 0.8976, 0.725], ["O", 0.1866, 0.6969, 0.5385], ["Be", 0.1372, 0.7609, 0.8761], ["Be", 0.3832, 0.9848, 0.9333], ["Be", 0.7358, 0.6869, 0.8113], ["O", 0.8813, 0.0696, 0.5541], ["Be", 0.7741, 0.0948, 0.5707], ["O", 0.3953, 0.313, 0.8308], ["Be", 0.3873, 0.1032, 0.5907], ["O", 0.9353, 0.7504, 0.7754], ["N", 0.6217, 0.1234, 0.9765], ["N", 0.4782, 0.4407, 0.9037], ["Be", 0.3613, 0.3951, 0.916], ["N", 0.5776, 0.9912, 0.7473], ["O", 0.2842, 0.166, 0.7097], ["Be", 0.8309, 0.3092, 0.7649], ["Be", 0.597, 0.4645, 0.5965], ["Be", 0.2079, 0.9518, 0.7652], ["Be", 0.6985, 0.2814, 0.5845], ["O", 0.4422, 0.099, 0.8567], ["N", 0.808, 0.9442, 0.7653], ["O", 0.0742, 0.0424, 0.8616], ["Be", 0.514, 0.8461, 0.911], ["Be", 0.1276, 0.4193, 0.6555], ["O", 0.3926, 0.9026, 0.7081], ["Be", 0.1575, 0.4701, 0.9055], ["N", 0.5787, 0.4871, 0.6559], ["Be", 0.0492, 0.5651, 0.7065], ["Be", 0.0286, 0.8431, 0.9326], ["O", 0.7862, 0.9953, 0.8649], ["Be", 0.6968, 0.2228, 0.7224], ["Be", 0.1243, 0.9356, 0.6903], ["Be", 0.5049, 0.3768, 0.8432], ["Be", 0.946, 0.4489, 0.9185], ["Be", 0.9093, 0.4542, 0.6974], ["Be", 0.3537, 0.0124, 0.8524], ["Be", 0.581, 0.7075, 0.6914], ["Be", 0.3057, 0.2604, 0.8575], ["Be", 0.0389, 0.2975, 0.8878], ["O", 0.3944, 0.2417, 0.6223], ["Be", 0.9518, 0.7626, 0.5838], ["Be", 0.8288, 0.8133, 0.7646], ["O", 0.9759, 0.2295, 0.8619], ["O", 0.7636, 0.2169, 0.8491], ["Be", 0.542, 0.3477, 0.9279], ["Be", 0.3863, 0.6307, 0.7189], ["Be", 0.8227, 0.8919, 0.8438], ["N", 0.0924, 0.1025, 0.5189], ["N", 0.2548, 0.6911, 0.6276], ["O", 0.479, 0.72, 0.5951], ["Be", 0.1624, 0.3259, 0.7646], ["Be", 0.4402, 0.844, 0.5832], ["Be", 0.9095, 0.9876, 0.7918], ["O", 0.7025, 0.1888, 0.5509], ["O", 0.9669, 0.0964, 0.7949], ["Be", 0.6617, 0.2557, 0.8747], ["O", 0.2797, 0.0642, 0.569], ["Be", 0.6882, 0.9993, 0.7737], ["O", 0.8917, 0.348, 0.803], ["Be", 0.8481, 0.6558, 0.6917], ["N", 0.1282, 0.4948, 0.6147], ["N", 0.5787, 0.6231, 0.8851], ["N", 0.929, 0.9002, 0.9114], ["N", 0.8774, 0.3143, 0.7158], ["Be", 0.8184, 0.9644, 0.9108], ["Be", 0.7501, 0.7689, 0.5726], ["Be", 0.5451, 0.5943, 0.7832], ["N", 0.0237, 0.9493, 0.6612], ["Be", 0.9783, 0.7837, 0.8186], ["Be", 0.6028, 0.3622, 0.6491], ["Be", 0.3886, 0.5021, 0.5702], ["Be", 0.3947, 0.1593, 0.7302], ["Be", 0.005, 0.1394, 0.752], ["Be", 0.8657, 0.7907, 0.9297], ["Be", 0.2089, 0.7128, 0.6765], ["O", 0.2364, 0.5966, 0.7946], ["Be", 0.3063, 0.461, 0.6623], ["N", 0.4246, 0.1555, 0.7798], ["O", 0.5618, 0.7761, 0.946], ["O", 0.3511, 0.0957, 0.9535], ["O", 0.6381, 0.5689, 0.9569], ["Be", 0.1586, 0.0749, 0.5629], ["N", 0.2235, 0.8261, 0.7669], ["N", 0.3539, 0.8748, 0.9677], ["Be", 0.284, 0.9414, 0.5666], ["O", 0.9761, 0.5686, 0.9112], ["Be", 0.2549, 0.2894, 0.7089], ["Be", 0.6461, 0.9397, 0.5564], ["Be", 0.3785, 0.4213, 0.734], ["Be", 0.7717, 0.69, 0.8734], ["Be", 0.9947, 0.1289, 0.5612], ["Be", 0.589, 0.1311, 0.5451], ["Be", 0.2667, 0.7918, 0.9447], ["Be", 0.8278, 0.5786, 0.5806], ["Be", 0.6441, 0.682, 0.9304], ["O", 0.8567, 0.3999, 0.8821], ["O", 0.8902, 0.149, 0.6479], ["Be", 0.5452, 0.6468, 0.566], ["O", 0.9135, 0.488, 0.5903], ["Be", 0.5435, 0.7158, 0.8534], ["Be", 0.2305, 0.8875, 0.89], ["Be", 0.3596, 0.7324, 0.875], ["O", 0.0969, 0.4164, 0.7857], ["O", 0.0677, 0.0636, 0.593], ["Be", 0.6426, 0.5531, 0.8487], ["Be", 0.6003, 0.4487, 0.7097], ["Be", 0.9918, 0.9503, 0.8711], ["O", 0.2701, 0.4839, 0.9293], ["Be", 0.36, 0.6012, 0.803], ["Be", 0.5686, 0.4421, 0.7758], ["O", 0.1506, 0.5527, 0.8709], ["O", 0.4288, 0.616, 0.7656], ["O", 0.0374, 0.4355, 0.6925], ["Be", 0.4786, 0.5486, 0.6696], ["O", 0.3103, 0.2844, 0.9049], ["Be", 0.8666, 0.2937, 0.8471], ["N", 0.43, 0.0445, 0.6343], ["Be", 0.5321, 0.0762, 0.7782], ["Be", 0.2907, 0.8304, 0.7199], ["Be", 0.8169, 0.4395, 0.6167], ["Be", 0.6527, 0.1951, 0.9373], ["Be", 0.5967, 0.7841, 0.5967], ["O", 0.5778, 0.2678, 0.8381], ["Be", 0.6944, 0.5482, 0.6518], ["O", 0.9767, 0.2506, 0.5778], ["Be", 0.5343, 0.2886, 0.7149], ["Be", 0.7129, 0.9287, 0.641], ["O", 0.6341, 0.1184, 0.8952], ["N", 0.736, 0.115, 0.7012], ["O", 0.7748, 0.7836, 0.8401], ["N", 0.6258, 0.5334, 0.7469], ["O", 0.0687, 0.3869, 0.9132], ["N", 0.2843, 0.3503, 0.7528], ["Be", 0.6294, 0.0332, 0.7035], ["O", 0.9148, 0.5772, 0.7195], ["O", 0.3779, 0.5074, 0.6961], ["Be", 0.4947, 0.2571, 0.5929], ["O", 0.9331, 0.0905, 0.7169], ["N", 0.6675, 0.3131, 0.9208], ["Be", 0.5391, 0.9851, 0.6278], ["O", 0.466, 0.8008, 0.8702], ["Be", 0.6255, 0.0262, 0.9388], ["O", 0.5656, 0.7867, 0.7267], ["Be", 0.5272, 0.0631, 0.8856], ["Be", 0.8586, 0.183, 0.698], ["Be", 0.9705, 0.6465, 0.7568], ["Be", 0.1441, 0.6183, 0.6283], ["Be", 0.3164, 0.3266, 0.6307], ["N", 0.0919, 0.2314, 0.7376], ["Be", 0.8198, 0.0139, 0.7196], ["O", 0.9463, 0.9041, 0.8279], ["N", 0.868, 0.3976, 0.9607], ["N", 0.4897, 0.3684, 0.7486], ["Be", 0.4284, 0.1551, 0.6567], ["Be", 0.7848, 0.3639, 0.921], ["N", 0.2351, 0.3563, 0.6666], ["O", 0.279, 0.5115, 0.5482], ["O", 0.5894, 0.7055, 0.8072], ["O", 0.8165, 0.9531, 0.6706], ["O", 0.053, 0.7097, 0.6036], ["Be", 0.3892, 0.7189, 0.6326], ["O", 0.9657, 0.5244, 0.8306], ["Be", 0.0278, 0.5932, 0.8636], ["O", 0.3458, 0.4487, 0.6138], ["O", 0.2486, 0.7978, 0.8543], ["N", 0.5466, 0.489, 0.8227], ["O", 0.7354, 0.9717, 0.9451], ["O", 0.811, 0.459, 0.6661], ["O", 0.6425, 0.7149, 0.5587], ["N", 0.5121, 0.5234, 0.5574], ["O", 0.1981, 0.8714, 0.5885], ["O", 0.322, 0.697, 0.9237], ["Be", 0.7181, 0.0912, 0.8539], ["O", 0.7077, 0.8093, 0.6216], ["Be", 0.9867, 0.4252, 0.8054], ["O", 0.7676, 0.7233, 0.9198], ["N", 0.6509, 0.3237, 0.6947], ["Be", 0.0093, 0.7141, 0.6499], ["Be", 0.3129, 0.1152, 0.8007], ["O", 0.9196, 0.908, 0.504], ["O", 0.517, 0.9722, 0.9184], ["O", 0.377, 0.8503, 0.6286], ["O", 0.6085, 0.9577, 0.6655], ["N", 0.3799, 0.8847, 0.5377], ["Be", 0.8524, 0.5044, 0.8486], ["O", 0.9498, 0.8833, 0.5853], ["O", 0.9634, 0.7475, 0.9576], ["Be", 0.9168, 0.8787, 0.6637], ["O", 0.093, 0.648, 0.6744], ["Be", 0.2365, 0.4816, 0.5919], ["Be", 0.77, 0.7462, 0.6535], ["Be", 0.7714, 0.3607, 0.6907], ["O", 0.7414, 0.721, 0.7618], ["N", 0.762, 0.5869, 0.8422], ["O", 0.8097, 0.3164, 0.6025], ["Be", 0.1738, 0.1336, 0.7233], ["Be", 0.6228, 0.7632, 0.7663], ["Be", 0.3664, 0.2087, 0.9374], ["O", 0.314, 0.969, 0.8929], ["Be", 0.2522, 0.8285, 0.6307], ["Be", 0.0113, 0.3184, 0.7172], ["Be", 0.1447, 0.5258, 0.7777], ["Be", 0.9051, 0.3455, 0.5636], ["O", 0.4811, 0.1893, 0.698], ["Be", 0.2072, 0.6995, 0.7583], ["O", 0.4631, 0.2751, 0.9551], ["N", 0.8953, 0.75, 0.6646], ["O", 0.0671, 0.522, 0.5349], ["O", 0.5987, 0.0211, 0.5255], ["Be", 0.5637, 0.5348, 0.9206], ["Be", 0.7793, 0.0772, 0.6526], ["O", 0.4666, 0.6695, 0.6751], ["O", 0.0881, 0.6111, 0.7509], ["Be", 0.4788, 0.5393, 0.8645], ["N", 0.361, 0.6024, 0.8557], ["O", 0.7228, 0.0412, 0.6093], ["O", 0.8514, 0.6956, 0.5711], ["Be", 0.0037, 0.1273, 0.8388], ["O", 0.4836, 0.1632, 0.5628], ["N", 0.8719, 0.3822, 0.518], ["O", 0.2072, 0.8468, 0.6791], ["Be", 0.2581, 0.8603, 0.8118], ["O", 0.7253, 0.5247, 0.6012], ["Be", 0.9657, 0.0572, 0.6709], ["N", 0.7122, 0.656, 0.682], ["Be", 0.6792, 0.2146, 0.8092]]}, "definitions": "The barrier for holes is the channel's valence edge less the insulator's, and that for electrons is the insulator's conduction edge less the channel's. By our own rule, the glass's valence edge passes over one filled level for every 20 anions, which in oxides usually puts it 0.2 to 0.7 eV under the highest, and with nitrogen can put it further. Its conduction edge passes over up to as many empty levels that are spread over fewer than ten atoms.", "notes_on_the_results": {"caveats": ["The channel has next to no gap in this calculation, and any that the real one has would lower the barrier for electrons."]}, "run_times": ["r²SCAN and HSE06 on the channel's crystal in our DFT code (8 atoms): 296 s on 16 vCPUs (Intel Xeon).", "melt, quench and vibrations of the glass with PET-MAD, 6 runs (161 atoms): 1,662 to 3,516 s each on 4 vCPUs (AMD EPYC, Intel Xeon).", "r²SCAN relaxation of the glass in our DFT code, 6 runs (161 atoms): 75 to 212 s each on 16 vCPUs (AMD EPYC).", "levels of the glass in our DFT code, once with HSE06 and twice with dielectric-dependent PBE0, 6 runs (161 atoms): 147 to 275 s each on 16 vCPUs (AMD EPYC).", "melt and quench of the insulator on the channel with PET-MAD, 10 runs (340 atoms): 955 to 3,352 s each on 16 vCPUs (AMD EPYC, Intel Xeon).", "r²SCAN relaxation of the stack in our DFT code, 10 runs (340 atoms): 241 to 837 s each on 16 vCPUs (AMD EPYC, Intel Xeon)."]}